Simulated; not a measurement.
{"formula": "SnNb2O6", "space_group": "C2/c", "property": "point defect", "of": {"defect": "O vacancy", "site": ["O", "8f", 0.0729, 0.0804, 0.5931]}, "method": {"name": "r²SCAN supercell at one k-point, searched from several starting structures in PBEsol, relaxed in VASP, given its energies by single points in our DFT code, corrected for its size, and set against HSE06's band edges", "program": "VASP 6.6.1 for the supercells' structures, with our DFT code for their energies, our DFT code for the band edges and the permittivity, and pydefect 0.10.1 for the correction", "known_error": "Seven anion vacancies' levels were 0.6 eV from measured ones on average; formation energies were 0.5 eV off for Schottky and Frenkel pairs, nearly all in halides, and a like calculation of neutral oxygen vacancies was 0.8 eV off. All those tests but the oxygen vacancies' had VASP's energies for the supercells, and not our DFT code's. The cells weren't relaxed again in our DFT code, which would usually change the energies only slightly. A capture's relaxation and emission peak are more sensitive to that."}, "notes": ["In such a compound of Nb, HSE06's gap may be too wide as well as too narrow, and the levels' depths err with it. The edges' error also passes into the formation energies of charged states, and of those with a shallow or localised carrier.", "The remaining notes are on the crystal's structure and ground state.", "The gap in r²SCAN is typically 20 to 30% too narrow, by our tests."], "caution": "Some of these results are doubtful; see the notes after them.", "structure": {"cell": {"a": 17.168, "b": 4.892, "c": 5.586, "beta": 91.4}, "sites": [["Sn", "4e", 0, 0.2273, 0.25], ["Nb", "8f", 0.1699, 0.2407, 0.6749], ["O", "8f", 0.0729, 0.0804, 0.5931], ["O", "8f", 0.1435, 0.4605, 0.9267], ["O", "8f", 0.2192, 0.0607, 0.3508]], "relaxed_in": "r²SCAN", "starting_structure": "a measured one from the Crystallography Open Database"}, "values": {"host_band_gap_eV": 2.5, "stable_charges": [2, 0], "further_charges_may_be_stable": true, "transition_levels": [{"charges": "+2/0", "above_valence_band_eV": 1.84, "below_conduction_band_eV": 0.66}], "formation_energy_with_fermi_level_at_valence_band_top_eV": {"+2": -1.48, "+1": 0.42, "0": 2.2}, "formation_energy_with_fermi_level_in_mid_gap_eV": 1.02, "growth_for_these_energies": {"favours_the_defect": "most", "chemical_potentials_from_elements_at_0_K_eV": {"O": -3.06}, "in_equilibrium_with": ["elemental Sn", "solid Nb₂O₅ from the Materials Project"]}, "opposite_growth": {"chemical_potentials_from_elements_at_0_K_eV": {"O": -2.55}, "in_equilibrium_with": ["solid Nb₂O₅ from the Materials Project", "solid SnO₂ from the Materials Project"], "adds_to_formation_energy_eV": 0.51}, "capture_of_a_carrier": {"charge_before": 0, "captures": "hole", "zero_phonon_line_eV": 1.79, "relaxation_energy_eV": 0.52, "mean_phonon_energy_meV": 47, "huang_rhys_factor": null, "classical_barrier_to_nonradiative_capture_eV": null, "emission_peak_if_radiative_eV": 1.26, "emission_width_at_300_K_eV": 0.43}}, "ground_state": {"method": "r²SCAN", "program": "our DFT code", "energy_above_hull_meV_per_atom": 0, "magnetic_order": "none"}, "notes_on_the_results": {"notes": ["Charges from +2 to 0 were calculated, in a supercell of 72 atoms whose images lie 10.4 Å apart. There, at one mean-value k-point, away from Γ, VASP relaxed nine defect structures with PBEsol, and then, with r²SCAN, the best at each charge that the defect held. A relaxation stops, often at its first step in the second functional, once it is predicted to gain under 4 meV more in the first or 8 meV in the second, and that gain is counted. One that runs out of steps may have up to 50 meV left. The size correction (after Kumagai and Oba) uses a static permittivity of 20 to over 200 by axis. Of three sites it is on the one that is lowest at a charge of +2, by 0.07 and 0.53 eV in PBEsol. Its other charges were started only there, and on another site its levels may differ.", "Aligned by the mean electrostatic potential, HSE06's valence-band top lies 0.28 eV below r²SCAN's, and its conduction-band bottom 0.34 eV above r²SCAN's, whose gap is 1.89 eV with the supercell's settings. These values leave out spin–orbit coupling, which hardly changes the ground state's gap. Unless it is said below, a deep level stays put while those edges move, so its depth changes by that edge's shift.", "The formation energies and levels are from single points in our DFT code with r²SCAN, at the same k-point, on the structures that VASP relaxed: the perfect cell's and the defect's at charges of +2, +1 and 0, and also as the trapped electron distorts it. The elements' energies are our DFT code's too, as the chemical potentials are. The structures, the spins, the orbitals that decide which states count and the relaxation that follows a capture are VASP's. So are r²SCAN's own gap and band edges above, and the energy by which the perfect crystal traps a carrier, which therefore compares only roughly with the energies here.", "The level (+2/0) takes more than one electron at once, but there the charge +1 lies 0.06 eV higher, so near that a negative U isn't shown.", "At a charge of +2, its nearest Nb (at first 1.89 Å away) moves about 0.4 Å outwards, and its nearest Sn (at first 2.16 Å away) moves about 0.5 Å outwards. At a charge of 0, its nearest Nb (at first 1.89 Å away) moves about 0.1 Å outwards, and its nearest Sn (at first 2.16 Å away) moves about 0.45 Å inwards.", "At a charge of 0 the defect can capture a hole from the valence-band top, which frees 1.79 eV. The atoms then move, by 3.5 amu^½ Å in mass-weighted distance, and give 0.52 eV to phonons, so the emission peaks at 1.26 eV. Of that relaxation, 0.26 eV is the correction for the cell's size, mostly for the ions' polarisation beyond it. The motion and its forces are only those within the cell. By the forces that set off that motion, the phonons' mean energy is 47 meV. That makes the band 0.37 eV wide at half its height in the cold, and 0.43 eV at 300 K. The classical barrier to capture and the Huang–Rhys factor are too sensitive to the small forces that were left on the initial structure to be given. Any error in HSE06's gap passes into these energies. This capture is at the level (+1/0), 1.79 eV above the valence-band top and 0.72 eV below the conduction-band bottom. That isn't among the levels above, since the state at a charge of +1 misses being stable by 0.06 eV where it comes nearest. In that state, with one unpaired electron and 63% of the atoms' spin on one Nb and one Sn, its nearest Nb (at first 1.89 Å away) moves about 0.25 Å outwards, and its nearest Sn (at first 2.16 Å away) moves about 0.25 Å inwards. Stiff modes rule the phonons' mean energy, so a Huang–Rhys factor made from it would be a lower bound. The hole is taken from its band's edge, though by this method it first traps itself in this crystal, by perhaps 0.26 eV, which would lower the zero-phonon line by as much. In our tests in GaN, this method's emission peaks were 0.15 to 0.9 eV too low.", "No run was made at a negative charge, since the search stops where PBEsol shows no level of the defect's own for more electrons, so such a state isn't ruled out.", "O₂ is taken as no richer than at 1000 K and 1 bar, and all else is at 0 K. With the Fermi level less than 0.74 eV above the valence-band top its energy is below zero, so it would form until it had pushed the Fermi level back."]}, "run_times": {"this_property": ["Our DFT code, r²SCAN single point, 6 runs: from 10 s (18 atoms, 36 k-points) to 53 s (72 atoms, 1 k-point) on 4 vCPUs (Intel Xeon), summing to 2.5 min.", "Our DFT code, HSE06 single point with band energies (18 atoms, 36 k-points, bands at 3 k-points): 58 s on 16 vCPUs (AMD EPYC).", "Our DFT code, r²SCAN single point with band energies, 2 runs (18 atoms, 100 k-points): 18 s (bands at 4 k-points) and 35 s (bands at 14 k-points) on 4 vCPUs.", "Our DFT code, r²SCAN DFPT Γ-point phonons, permittivity and Born charges with their ground state (18 atoms, 72 k-points, 72-point k-mesh for the density and further k-points of its own for the field's response): 53 s on 16 vCPUs (Intel Xeon).", "Our DFT code, r²SCAN DFPT Γ-point phonons with their ground state (18 atoms, 270 k-points): 3.0 min on 16 vCPUs (Intel Xeon).", "pydefect, finite-size charge corrections, 14 runs: 2 to 4 s each on 4 vCPUs, summing to 32 s.", "Its runs, timed or not, include those on the perfect crystal, and any on an element, but not those behind its hull of competing phases."]}}